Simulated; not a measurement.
{"material": "amorphous Al₀.₈Y₀.₂O₁.₂₉N₀.₁₄ on 4H-SiC", "family": "amorphous insulators on GaN and silicon carbide", "design": {"channel": "4H-SiC", "host": "Al", "guest": "Y", "share": 0.2, "nitrogen": 0.1}, "what": "one periodic stack of amorphous Al₀.₈Y₀.₂O₁.₂₉N₀.₁₄ and 4H-SiC(0001), with two interfaces", "formula": "Al36Y9C120H24N7O69Si120", "method": "Quenched from the melt with the learned potential PET-MAD, and partly relaxed in r²SCAN with the channel's inner planes held. The barriers use this stack's line-up, HSE06 edges for the channel, and dielectric-dependent PBE0 edges for the vibrating glass. The channel is two mirrored halves, whose backs are capped with hydrogen and face each other across a gap.", "check_against_measurements": {"summary": "Barriers for holes were compared with 18 photoemission values from three groups, mostly of simple oxides on GaN. A change of insulator within one group's values was 0.63 eV off, against 1.03 eV for predicting no change, but among the metal oxides alone it was hardly better than predicting no change. Barriers for electrons failed the same check (1.6 eV off, no better than no change), and oxynitrides, the interface's own dipole and the other properties are unchecked.", "properties": {"barrier for holes": {"bar": "missed, with an error in a change of 0.63 eV, where 0.5 was allowed and predicting no change gives 1.03", "least_change_taken_as_resolved": "0.65 eV"}}, "failed": {"barrier for electrons": "an error in a change of 1.63 eV, against a bar of 0.50 and 1.60 for predicting no change"}}, "known_limit": "Against 12 measured cases on GaN and SiC, ten of this method's conduction edges were within about 0.8 eV, as often high as low. MgO's was about 3 eV too low, and that of an oxide of Al and Ti 1.5 eV too high. So a change in the barrier for electrons between insulators was no better than predicting none.", "caveats": ["By our own rule, a cell is partly crystallised if its cations' strongest Bragg peak is over half a perfect crystal's. Glassy ones have 0.15 to 0.4 of it, and some lie between.", "The hybrid's gaps of these glasses can miss those of real films by about 2 eV either way. Silica's is 9.9 eV against a measured 8.9 (Afanas'ev and Stesmans, 2000), and MgO's barriers on GaN are 2.3 eV for holes and 0.1 for electrons, against a measured 1.2 and 2.8 (Supardan and colleagues, 2019)."], "against_photoemission": "This very pair wasn't compared. In the check's Al₂O₃ on 4H-SiC, the insulator's conduction edge over the channel's valence edge is 0.82 eV below one group's measured value, and the barrier for holes is 0.71 eV above one group's measured value. Nitrogen moves the valence edge, and this design may miss by another amount.", "quench_ps": 13.8, "partly_crystallised": false, "strongest_bragg_peak_of_the_cations": 0.289, "barriers_ev": {"electrons": 1.093, "holes": 1.863}, "r2scan_gap_at_one_k_point_ev": 2.812, "largest_force_left_ev_angstrom": 0.055, "structure_from_learned_potential": {"lattice_angstrom": [[9.228, 5.328, 0.0], [-9.228, 5.328, 0.0], [0.0, 0.0, 45.125]], "sites_fractional": [["Si", 0.0055, 0.4995, 0.6088], ["Si", 0.171, 0.8376, 0.6088], ["Si", 0.0107, 0.0051, 0.6063], ["Si", 0.172, 0.3361, 0.6068], ["Si", 0.3362, 0.6692, 0.6078], ["Si", 0.3431, 0.1717, 0.6058], ["Si", 0.5033, 0.5067, 0.6075], ["Si", 0.6761, 0.8396, 0.6074], ["Si", 0.5009, 0.9998, 0.6065], ["Si", 0.6683, 0.3373, 0.6071], ["Si", 0.8325, 0.6675, 0.6103], ["Si", 0.8414, 0.1711, 0.6058], ["C", 0.1691, 0.6695, 0.5948], ["C", 0.3366, 0.0012, 0.5927], ["C", 0.175, 0.1713, 0.5928], ["C", 0.3355, 0.5038, 0.5935], ["C", 0.5047, 0.8352, 0.5943], ["C", 0.5052, 0.3396, 0.593], ["C", 0.6703, 0.6713, 0.5935], ["C", 0.8416, 0.0047, 0.593], ["C", 0.6695, 0.1688, 0.5943], ["C", 0.8376, 0.502, 0.5952], ["C", 0.0023, 0.8334, 0.5947], ["C", 0.0051, 0.3361, 0.5926], ["Si", 0.1666, 0.6671, 0.5521], ["Si", 0.3334, 0.9996, 0.5512], ["Si", 0.168, 0.1675, 0.5511], ["Si", 0.3336, 0.5008, 0.5516], ["Si", 0.5005, 0.8331, 0.5517], ["Si", 0.501, 0.3347, 0.5513], ["Si", 0.6675, 0.6676, 0.5518], ["Si", 0.8349, 0.0005, 0.5512], ["Si", 0.6669, 0.1672, 0.5515], ["Si", 0.8342, 0.5007, 0.5523], ["Si", 0.0, 0.8327, 0.5522], ["Si", 0.0009, 0.334, 0.5512], ["C", 0.1667, 0.5, 0.5377], ["C", 0.3333, 0.8333, 0.5377], ["C", 0.1667, 1.0, 0.5377], ["C", 0.3333, 0.3333, 0.5377], ["C", 0.5, 0.6667, 0.5377], ["C", 0.5, 0.1667, 0.5377], ["C", 0.6667, 0.5, 0.5377], ["C", 0.8333, 0.8333, 0.5377], ["C", 0.6667, 1.0, 0.5377], ["C", 0.8333, 0.3333, 0.5377], ["C", 0.0, 0.6667, 0.5377], ["C", 0.0, 0.1667, 0.5377], ["Si", 0.1667, 0.5, 0.4957], ["Si", 0.3333, 0.8333, 0.4957], ["Si", 0.1667, 1.0, 0.4957], ["Si", 0.3333, 0.3333, 0.4957], ["Si", 0.5, 0.6667, 0.4957], ["Si", 0.5, 0.1667, 0.4957], ["Si", 0.6667, 0.5, 0.4957], ["Si", 0.8333, 0.8333, 0.4957], ["Si", 0.6667, 1.0, 0.4957], ["Si", 0.8333, 0.3333, 0.4957], ["Si", 0.0, 0.6667, 0.4957], ["Si", 0.0, 0.1667, 0.4957], ["C", 0.1667, 0.6667, 0.4817], ["C", 0.3333, 0.0, 0.4817], ["C", 0.1667, 0.1667, 0.4817], ["C", 0.3333, 0.5, 0.4817], ["C", 0.5, 0.8333, 0.4817], ["C", 0.5, 0.3333, 0.4817], ["C", 0.6667, 0.6667, 0.4817], ["C", 0.8333, 0.0, 0.4817], ["C", 0.6667, 0.1667, 0.4817], ["C", 0.8333, 0.5, 0.4817], ["C", 0.0, 0.8333, 0.4817], ["C", 0.0, 0.3333, 0.4817], ["Si", 0.1667, 0.6667, 0.4399], ["Si", 0.3333, 0.0, 0.4399], ["Si", 0.1667, 0.1667, 0.4399], ["Si", 0.3333, 0.5, 0.4399], ["Si", 0.5, 0.8333, 0.4399], ["Si", 0.5, 0.3333, 0.4399], ["Si", 0.6667, 0.6667, 0.4399], ["Si", 0.8333, 0.0, 0.4399], ["Si", 0.6667, 0.1667, 0.4399], ["Si", 0.8333, 0.5, 0.4399], ["Si", 0.0, 0.8333, 0.4399], ["Si", 0.0, 0.3333, 0.4399], ["C", 1.0, 0.5, 0.4261], ["C", 0.1667, 0.8333, 0.4261], ["C", 0.0, 0.0, 0.4261], ["C", 0.1667, 0.3333, 0.4261], ["C", 0.3333, 0.6667, 0.4261], ["C", 0.3333, 0.1667, 0.4261], ["C", 0.5, 0.5, 0.4261], ["C", 0.6667, 0.8333, 0.4261], ["C", 0.5, 1.0, 0.4261], ["C", 0.6667, 0.3333, 0.4261], ["C", 0.8333, 0.6667, 0.4261], ["C", 0.8333, 0.1667, 0.4261], ["Si", 1.0, 0.5, 0.3841], ["Si", 0.1667, 0.8333, 0.3841], ["Si", 0.0, 0.0, 0.3841], ["Si", 0.1667, 0.3333, 0.3841], ["Si", 0.3333, 0.6667, 0.3841], ["Si", 0.3333, 0.1667, 0.3841], ["Si", 0.5, 0.5, 0.3841], ["Si", 0.6667, 0.8333, 0.3841], ["Si", 0.5, 1.0, 0.3841], ["Si", 0.6667, 0.3333, 0.3841], ["Si", 0.8333, 0.6667, 0.3841], ["Si", 0.8333, 0.1667, 0.3841], ["C", 0.1667, 0.6667, 0.3701], ["C", 0.3333, 0.0, 0.3701], ["C", 0.1667, 0.1667, 0.3701], ["C", 0.3333, 0.5, 0.3701], ["C", 0.5, 0.8333, 0.3701], ["C", 0.5, 0.3333, 0.3701], ["C", 0.6667, 0.6667, 0.3701], ["C", 0.8333, 0.0, 0.3701], ["C", 0.6667, 0.1667, 0.3701], ["C", 0.8333, 0.5, 0.3701], ["C", 0.0, 0.8333, 0.3701], ["C", 0.0, 0.3333, 0.3701], ["H", 0.1667, 0.6667, 0.3464], ["H", 0.3333, 0.0, 0.3464], ["H", 0.1667, 0.1667, 0.3464], ["H", 0.3333, 0.5, 0.3464], ["H", 0.5, 0.8333, 0.3464], ["H", 0.5, 0.3333, 0.3464], ["H", 0.6667, 0.6667, 0.3464], ["H", 0.8333, 0.0, 0.3464], ["H", 0.6667, 0.1667, 0.3464], ["H", 0.8333, 0.5, 0.3464], ["H", 0.0, 0.8333, 0.3464], ["H", 0.0, 0.3333, 0.3464], ["Si", 0.9948, 0.5048, 0.003], ["Si", 0.1679, 0.8382, 0.9998], ["Si", 0.9979, 0.0067, 0.9997], ["Si", 0.1631, 0.3392, 0.9998], ["Si", 0.3276, 0.6658, 0.9993], ["Si", 0.3342, 0.1686, 0.0002], ["Si", 0.4948, 0.4934, 0.997], ["Si", 0.6611, 0.8362, 0.9987], ["Si", 0.4951, 1.0, 0.0014], ["Si", 0.6618, 0.3354, 0.9988], ["Si", 0.8302, 0.6735, 0.9995], ["Si", 0.8326, 0.1692, 0.0011], ["C", 0.1645, 0.6699, 0.0147], ["C", 0.3319, 0.0023, 0.0149], ["C", 0.1652, 0.1714, 0.0124], ["C", 0.3316, 0.5006, 0.0128], ["C", 0.495, 0.8329, 0.0135], ["C", 0.4984, 0.3336, 0.0144], ["C", 0.6611, 0.6675, 0.0121], ["C", 0.8313, 0.0022, 0.0144], ["C", 0.6651, 0.1686, 0.0131], ["C", 0.8273, 0.5041, 0.0136], ["C", 0.9989, 0.8387, 0.0127], ["C", 0.9971, 0.3359, 0.0146], ["Si", 0.167, 0.6677, 0.0561], ["Si", 0.3334, 0.0004, 0.0562], ["Si", 0.1665, 0.1677, 0.0554], ["Si", 0.3334, 0.4999, 0.0552], ["Si", 0.499, 0.8328, 0.0556], ["Si", 0.5, 0.3337, 0.0557], ["Si", 0.6652, 0.6663, 0.0549], ["Si", 0.833, 1.0, 0.0559], ["Si", 0.6663, 0.1671, 0.0557], ["Si", 0.8315, 0.501, 0.0558], ["Si", 0.9996, 0.8343, 0.0554], ["Si", 0.9998, 0.3334, 0.0564], ["C", 0.1667, 0.5, 0.0696], ["C", 0.3333, 0.8333, 0.0696], ["C", 0.1667, 1.0, 0.0696], ["C", 0.3333, 0.3333, 0.0696], ["C", 0.5, 0.6667, 0.0696], ["C", 0.5, 0.1667, 0.0696], ["C", 0.6667, 0.5, 0.0696], ["C", 0.8333, 0.8333, 0.0696], ["C", 0.6667, 1.0, 0.0696], ["C", 0.8333, 0.3333, 0.0696], ["C", 0.0, 0.6667, 0.0696], ["C", 0.0, 0.1667, 0.0696], ["Si", 0.1667, 0.5, 0.1116], ["Si", 0.3333, 0.8333, 0.1116], ["Si", 0.1667, 1.0, 0.1116], ["Si", 0.3333, 0.3333, 0.1116], ["Si", 0.5, 0.6667, 0.1116], ["Si", 0.5, 0.1667, 0.1116], ["Si", 0.6667, 0.5, 0.1116], ["Si", 0.8333, 0.8333, 0.1116], ["Si", 0.6667, 1.0, 0.1116], ["Si", 0.8333, 0.3333, 0.1116], ["Si", 0.0, 0.6667, 0.1116], ["Si", 0.0, 0.1667, 0.1116], ["C", 0.1667, 0.6667, 0.1256], ["C", 0.3333, 0.0, 0.1256], ["C", 0.1667, 0.1667, 0.1256], ["C", 0.3333, 0.5, 0.1256], ["C", 0.5, 0.8333, 0.1256], ["C", 0.5, 0.3333, 0.1256], ["C", 0.6667, 0.6667, 0.1256], ["C", 0.8333, 0.0, 0.1256], ["C", 0.6667, 0.1667, 0.1256], ["C", 0.8333, 0.5, 0.1256], ["C", 0.0, 0.8333, 0.1256], ["C", 0.0, 0.3333, 0.1256], ["Si", 0.1667, 0.6667, 0.1674], ["Si", 0.3333, 0.0, 0.1674], ["Si", 0.1667, 0.1667, 0.1674], ["Si", 0.3333, 0.5, 0.1674], ["Si", 0.5, 0.8333, 0.1674], ["Si", 0.5, 0.3333, 0.1674], ["Si", 0.6667, 0.6667, 0.1674], ["Si", 0.8333, 0.0, 0.1674], ["Si", 0.6667, 0.1667, 0.1674], ["Si", 0.8333, 0.5, 0.1674], ["Si", 0.0, 0.8333, 0.1674], ["Si", 0.0, 0.3333, 0.1674], ["C", 1.0, 0.5, 0.1812], ["C", 0.1667, 0.8333, 0.1812], ["C", 0.0, 0.0, 0.1812], ["C", 0.1667, 0.3333, 0.1812], ["C", 0.3333, 0.6667, 0.1812], ["C", 0.3333, 0.1667, 0.1812], ["C", 0.5, 0.5, 0.1812], ["C", 0.6667, 0.8333, 0.1812], ["C", 0.5, 1.0, 0.1812], ["C", 0.6667, 0.3333, 0.1812], ["C", 0.8333, 0.6667, 0.1812], ["C", 0.8333, 0.1667, 0.1812], ["Si", 1.0, 0.5, 0.2232], ["Si", 0.1667, 0.8333, 0.2232], ["Si", 0.0, 0.0, 0.2232], ["Si", 0.1667, 0.3333, 0.2232], ["Si", 0.3333, 0.6667, 0.2232], ["Si", 0.3333, 0.1667, 0.2232], ["Si", 0.5, 0.5, 0.2232], ["Si", 0.6667, 0.8333, 0.2232], ["Si", 0.5, 1.0, 0.2232], ["Si", 0.6667, 0.3333, 0.2232], ["Si", 0.8333, 0.6667, 0.2232], ["Si", 0.8333, 0.1667, 0.2232], ["C", 0.1667, 0.6667, 0.2372], ["C", 0.3333, 0.0, 0.2372], ["C", 0.1667, 0.1667, 0.2372], ["C", 0.3333, 0.5, 0.2372], ["C", 0.5, 0.8333, 0.2372], ["C", 0.5, 0.3333, 0.2372], ["C", 0.6667, 0.6667, 0.2372], ["C", 0.8333, 0.0, 0.2372], ["C", 0.6667, 0.1667, 0.2372], ["C", 0.8333, 0.5, 0.2372], ["C", 0.0, 0.8333, 0.2372], ["C", 0.0, 0.3333, 0.2372], ["H", 0.1667, 0.6667, 0.2609], ["H", 0.3333, 0.0, 0.2609], ["H", 0.1667, 0.1667, 0.2609], ["H", 0.3333, 0.5, 0.2609], ["H", 0.5, 0.8333, 0.2609], ["H", 0.5, 0.3333, 0.2609], ["H", 0.6667, 0.6667, 0.2609], ["H", 0.8333, 0.0, 0.2609], ["H", 0.6667, 0.1667, 0.2609], ["H", 0.8333, 0.5, 0.2609], ["H", 0.0, 0.8333, 0.2609], ["H", 0.0, 0.3333, 0.2609], ["Al", 0.7319, 0.4944, 0.6699], ["O", 0.1342, 0.5247, 0.749], ["O", 0.1278, 0.0088, 0.8881], ["O", 0.3529, 0.0527, 0.6895], ["Al", 0.7038, 0.0201, 0.6669], ["O", 0.4452, 0.211, 0.7402], ["O", 0.901, 0.226, 0.7715], ["O", 0.8349, 0.1638, 0.9632], ["O", 0.7445, 0.946, 0.7943], ["O", 0.4224, 0.1218, 0.9167], ["Y", 0.35, 0.6535, 0.8524], ["Al", 0.8157, 0.8084, 0.6701], ["N", 0.4579, 0.6554, 0.81], ["N", 0.0142, 0.2102, 0.9023], ["Al", 0.4701, 0.3058, 0.9401], ["O", 0.7074, 0.6778, 0.7815], ["Al", 0.9467, 0.853, 0.8832], ["O", 0.1682, 0.3332, 0.6432], ["Al", 0.3641, 0.8099, 0.6735], ["O", 0.4971, 0.9976, 0.9637], ["O", 0.1898, 0.862, 0.6453], ["O", 0.5875, 0.2248, 0.7969], ["O", 0.1318, 0.6692, 0.8539], ["Al", 0.3637, 0.484, 0.7878], ["O", 0.8545, 0.8712, 0.8507], ["Al", 0.3364, 0.9549, 0.9408], ["O", 0.655, 0.3321, 0.6446], ["O", 0.6912, 0.176, 0.6815], ["O", 0.8525, 0.6027, 0.8203], ["O", 0.6586, 0.34, 0.9625], ["Al", 0.8598, 0.6446, 0.7815], ["O", 0.3335, 0.5062, 0.693], ["Al", 0.1245, 0.293, 0.8326], ["O", 0.873, 0.0197, 0.6837], ["Y", 0.7753, 0.2253, 0.8153], ["Al", 0.8735, 0.3311, 0.6726], ["O", 0.1341, 0.3428, 0.962], ["O", 0.9527, 0.828, 0.6977], ["O", 0.6669, 0.0838, 0.8518], ["Al", 0.4938, 0.1111, 0.7665], ["O", 0.0302, 0.7645, 0.7662], ["O", 0.6993, 0.8667, 0.6436], ["O", 0.3178, 0.0174, 0.7831], ["Al", 0.6596, 0.0137, 0.9473], ["O", 0.6185, 0.4162, 0.9115], ["O", 0.3286, 0.6704, 0.6447], ["Al", 0.1435, 0.5183, 0.9472], ["N", 0.058, 0.517, 0.9125], ["O", 0.47, 0.4052, 0.7968], ["O", 0.8509, 0.172, 0.6427], ["Al", 0.0491, 0.399, 0.777], ["O", 0.186, 0.8533, 0.9643], ["Al", 0.0407, 0.1827, 0.6675], ["O", 0.3036, 0.6474, 0.9636], ["O", 0.1799, 0.3698, 0.7972], ["Al", 0.1347, 0.9484, 0.7745], ["O", 0.8371, 0.695, 0.9618], ["Al", 0.3022, 0.5816, 0.7281], ["Y", 0.3846, 0.1912, 0.8209], ["Al", 0.6259, 0.8342, 0.7172], ["O", 0.5533, 0.3703, 0.8548], ["O", 0.3991, 0.0718, 0.8573], ["O", 0.0133, 0.4793, 0.6449], ["O", 0.5109, 0.7504, 0.7468], ["Al", 0.2883, 0.1267, 0.718], ["O", 0.1577, 0.1305, 0.6905], ["Al", 0.9022, 0.9801, 0.8175], ["O", 0.1285, 0.0325, 0.7404], ["O", 0.4974, 0.5097, 0.6428], ["O", 0.2292, 0.2313, 0.8497], ["O", 0.9482, 0.6965, 0.8945], ["Al", 0.996, 0.1822, 0.9432], ["O", 0.8029, 0.5163, 0.7529], ["Al", 0.7695, 0.0565, 0.7607], ["O", 0.0402, 0.0223, 0.6428], ["Y", 0.015, 0.6335, 0.7229], ["O", 0.8732, 0.3817, 0.8624], ["O", 0.9909, 0.5051, 0.9669], ["O", 0.3417, 0.3154, 0.9073], ["Y", 0.7982, 0.0293, 0.8784], ["O", 0.3425, 0.1623, 0.9645], ["Al", 0.1787, 0.2006, 0.8881], ["O", 0.8583, 0.4716, 0.6907], ["Al", 0.1162, 0.6914, 0.8932], ["O", 0.4997, 0.9977, 0.644], ["Al", 0.966, 0.543, 0.8372], ["N", 0.2271, 0.6729, 0.6986], ["O", 0.5802, 0.4408, 0.6945], ["Al", 0.8221, 0.8453, 0.9467], ["N", 0.6714, 0.8582, 0.9612], ["Al", 0.2004, 0.0216, 0.6624], ["O", 0.1608, 0.433, 0.858], ["O", 0.6811, 0.0788, 0.9117], ["Al", 0.2939, 0.0011, 0.8881], ["Al", 0.9733, 0.9835, 0.7154], ["O", 0.0276, 0.3274, 0.6873], ["O", 0.8368, 0.8762, 0.9091], ["Al", 0.1832, 0.5057, 0.671], ["Al", 0.5973, 0.7658, 0.7822], ["O", 0.8036, 0.9505, 0.7353], ["Y", 0.8402, 0.5212, 0.9322], ["N", 0.8116, 0.6609, 0.6475], ["N", 0.2793, 0.8442, 0.906], ["O", 0.3574, 0.1644, 0.6423], ["Y", 0.626, 0.5749, 0.8294], ["O", 0.3719, 0.4797, 0.7492], ["O", 0.942, 0.151, 0.8339], ["O", 0.0561, 0.0005, 0.8016], ["O", 0.5046, 0.5889, 0.8707], ["O", 0.5471, 0.8917, 0.6896], ["Al", 0.52, 0.1563, 0.6658], ["Al", 0.5024, 0.5424, 0.6802], ["Y", 0.5753, 0.4462, 0.747], ["O", 0.6057, 0.0471, 0.7547], ["O", 0.9772, 0.4465, 0.8069], ["O", 0.4838, 0.4605, 0.9619], ["Al", 0.4971, 0.4336, 0.8862], ["Al", 0.0202, 0.3808, 0.885], ["O", 0.6511, 0.7142, 0.6939], ["Y", 0.6054, 0.2054, 0.8816], ["O", 0.9848, 0.018, 0.9616]]}, "structure_after_r2scan": {"lattice_angstrom": [[9.228, 5.328, 0.0], [-9.228, 5.328, 0.0], [0.0, 0.0, 45.125]], "sites_fractional": [["Si", 0.0039, 0.4954, 0.6088], ["Si", 0.1689, 0.8341, 0.6085], ["Si", 0.0087, 0.0021, 0.6061], ["Si", 0.17, 0.3322, 0.6069], ["Si", 0.3343, 0.6657, 0.608], ["Si", 0.3418, 0.1685, 0.606], ["Si", 0.5012, 0.5022, 0.6073], ["Si", 0.674, 0.8354, 0.6073], ["Si", 0.5006, 0.9972, 0.6064], ["Si", 0.6674, 0.3332, 0.6069], ["Si", 0.8301, 0.6623, 0.61], ["Si", 0.839, 0.1673, 0.6058], ["C", 0.1677, 0.6663, 0.5948], ["C", 0.3358, 0.9986, 0.5927], ["C", 0.1738, 0.1685, 0.5928], ["C", 0.3338, 0.5005, 0.5935], ["C", 0.5031, 0.8319, 0.5943], ["C", 0.5042, 0.3362, 0.593], ["C", 0.6684, 0.6676, 0.5934], ["C", 0.8396, 0.0014, 0.593], ["C", 0.6686, 0.1659, 0.5938], ["C", 0.8368, 0.4984, 0.595], ["C", 0.0003, 0.8305, 0.5945], ["C", 0.0036, 0.3324, 0.5927], ["Si", 0.1663, 0.6665, 0.5522], ["Si", 0.3334, 0.9993, 0.5513], ["Si", 0.168, 0.1672, 0.5512], ["Si", 0.3331, 0.5002, 0.5517], ["Si", 0.5002, 0.8324, 0.5518], ["Si", 0.5007, 0.3341, 0.5513], ["Si", 0.6671, 0.6671, 0.5518], ["Si", 0.8347, 0.0, 0.5513], ["Si", 0.6669, 0.1667, 0.5515], ["Si", 0.8341, 0.5, 0.5523], ["Si", 0.9995, 0.8322, 0.5522], ["Si", 0.0006, 0.3333, 0.5513], ["C", 0.1667, 0.5, 0.5377], ["C", 0.3333, 0.8333, 0.5377], ["C", 0.1667, 1.0, 0.5377], ["C", 0.3333, 0.3333, 0.5377], ["C", 0.5, 0.6667, 0.5377], ["C", 0.5, 0.1667, 0.5377], ["C", 0.6667, 0.5, 0.5377], ["C", 0.8333, 0.8333, 0.5377], ["C", 0.6667, 1.0, 0.5377], ["C", 0.8333, 0.3333, 0.5377], ["C", 0.0, 0.6667, 0.5377], ["C", 0.0, 0.1667, 0.5377], ["Si", 0.1667, 0.5, 0.4957], ["Si", 0.3333, 0.8333, 0.4957], ["Si", 0.1667, 1.0, 0.4957], ["Si", 0.3333, 0.3333, 0.4957], ["Si", 0.5, 0.6667, 0.4957], ["Si", 0.5, 0.1667, 0.4957], ["Si", 0.6667, 0.5, 0.4957], ["Si", 0.8333, 0.8333, 0.4957], ["Si", 0.6667, 1.0, 0.4957], ["Si", 0.8333, 0.3333, 0.4957], ["Si", 0.0, 0.6667, 0.4957], ["Si", 0.0, 0.1667, 0.4957], ["C", 0.1667, 0.6667, 0.4817], ["C", 0.3333, 0.0, 0.4817], ["C", 0.1667, 0.1667, 0.4817], ["C", 0.3333, 0.5, 0.4817], ["C", 0.5, 0.8333, 0.4817], ["C", 0.5, 0.3333, 0.4817], ["C", 0.6667, 0.6667, 0.4817], ["C", 0.8333, 0.0, 0.4817], ["C", 0.6667, 0.1667, 0.4817], ["C", 0.8333, 0.5, 0.4817], ["C", 0.0, 0.8333, 0.4817], ["C", 0.0, 0.3333, 0.4817], ["Si", 0.1667, 0.6667, 0.4399], ["Si", 0.3333, 0.0, 0.4399], ["Si", 0.1667, 0.1667, 0.4399], ["Si", 0.3333, 0.5, 0.4399], ["Si", 0.5, 0.8333, 0.4399], ["Si", 0.5, 0.3333, 0.4399], ["Si", 0.6667, 0.6667, 0.4399], ["Si", 0.8333, 0.0, 0.4399], ["Si", 0.6667, 0.1667, 0.4399], ["Si", 0.8333, 0.5, 0.4399], ["Si", 0.0, 0.8333, 0.4399], ["Si", 0.0, 0.3333, 0.4399], ["C", 1.0, 0.5, 0.4261], ["C", 0.1667, 0.8333, 0.4261], ["C", 0.0, 0.0, 0.4261], ["C", 0.1667, 0.3333, 0.4261], ["C", 0.3333, 0.6667, 0.4261], ["C", 0.3333, 0.1667, 0.4261], ["C", 0.5, 0.5, 0.4261], ["C", 0.6667, 0.8333, 0.4261], ["C", 0.5, 1.0, 0.4261], ["C", 0.6667, 0.3333, 0.4261], ["C", 0.8333, 0.6667, 0.4261], ["C", 0.8333, 0.1667, 0.4261], ["Si", 1.0, 0.5, 0.3841], ["Si", 0.1667, 0.8333, 0.3841], ["Si", 0.0, 0.0, 0.3841], ["Si", 0.1667, 0.3333, 0.3841], ["Si", 0.3333, 0.6667, 0.3841], ["Si", 0.3333, 0.1667, 0.3841], ["Si", 0.5, 0.5, 0.3841], ["Si", 0.6667, 0.8333, 0.3841], ["Si", 0.5, 1.0, 0.3841], ["Si", 0.6667, 0.3333, 0.3841], ["Si", 0.8333, 0.6667, 0.3841], ["Si", 0.8333, 0.1667, 0.3841], ["C", 0.1667, 0.6667, 0.3701], ["C", 0.3333, 0.0, 0.3701], ["C", 0.1667, 0.1667, 0.3701], ["C", 0.3333, 0.5, 0.3701], ["C", 0.5, 0.8333, 0.3701], ["C", 0.5, 0.3333, 0.3701], ["C", 0.6667, 0.6667, 0.3701], ["C", 0.8333, 0.0, 0.3701], ["C", 0.6667, 0.1667, 0.3701], ["C", 0.8333, 0.5, 0.3701], ["C", 0.0, 0.8333, 0.3701], ["C", 0.0, 0.3333, 0.3701], ["H", 0.1667, 0.6667, 0.3464], ["H", 0.3333, 0.0, 0.3464], ["H", 0.1667, 0.1667, 0.3464], ["H", 0.3333, 0.5, 0.3464], ["H", 0.5, 0.8333, 0.3464], ["H", 0.5, 0.3333, 0.3464], ["H", 0.6667, 0.6667, 0.3464], ["H", 0.8333, 0.0, 0.3464], ["H", 0.6667, 0.1667, 0.3464], ["H", 0.8333, 0.5, 0.3464], ["H", 0.0, 0.8333, 0.3464], ["H", 0.0, 0.3333, 0.3464], ["Si", 0.9949, 0.5024, 0.0027], ["Si", 0.168, 0.8358, 0.9995], ["Si", 0.9969, 0.0025, 0.9999], ["Si", 0.1622, 0.3351, 0.9999], ["Si", 0.3258, 0.6622, 0.9992], ["Si", 0.3334, 0.1675, 0.9999], ["Si", 0.4955, 0.4932, 0.9976], ["Si", 0.6612, 0.8325, 0.999], ["Si", 0.4939, 0.9961, 0.0011], ["Si", 0.6602, 0.3319, 0.9994], ["Si", 0.83, 0.6688, 0.9997], ["Si", 0.8321, 0.1664, 0.0012], ["C", 0.1638, 0.6678, 0.0147], ["C", 0.3318, 0.0009, 0.0145], ["C", 0.1639, 0.168, 0.0126], ["C", 0.3309, 0.4982, 0.0128], ["C", 0.494, 0.8296, 0.0135], ["C", 0.4976, 0.3322, 0.0147], ["C", 0.6618, 0.6649, 0.0126], ["C", 0.8309, 0.9998, 0.0145], ["C", 0.6639, 0.1652, 0.013], ["C", 0.8272, 0.5007, 0.0138], ["C", 0.9988, 0.8354, 0.0126], ["C", 0.9966, 0.3338, 0.0145], ["Si", 0.1668, 0.6675, 0.056], ["Si", 0.3334, 0.0001, 0.0559], ["Si", 0.1662, 0.1671, 0.0554], ["Si", 0.3331, 0.4994, 0.0552], ["Si", 0.4986, 0.8319, 0.0555], ["Si", 0.4998, 0.3333, 0.0557], ["Si", 0.6653, 0.6659, 0.055], ["Si", 0.833, 0.9997, 0.0559], ["Si", 0.6659, 0.1663, 0.0556], ["Si", 0.8315, 0.5004, 0.0558], ["Si", 0.9998, 0.8338, 0.0553], ["Si", 0.9996, 0.333, 0.0562], ["C", 0.1667, 0.5, 0.0696], ["C", 0.3333, 0.8333, 0.0696], ["C", 0.1667, 1.0, 0.0696], ["C", 0.3333, 0.3333, 0.0696], ["C", 0.5, 0.6667, 0.0696], ["C", 0.5, 0.1667, 0.0696], ["C", 0.6667, 0.5, 0.0696], ["C", 0.8333, 0.8333, 0.0696], ["C", 0.6667, 1.0, 0.0696], ["C", 0.8333, 0.3333, 0.0696], ["C", 0.0, 0.6667, 0.0696], ["C", 0.0, 0.1667, 0.0696], ["Si", 0.1667, 0.5, 0.1116], ["Si", 0.3333, 0.8333, 0.1116], ["Si", 0.1667, 1.0, 0.1116], ["Si", 0.3333, 0.3333, 0.1116], ["Si", 0.5, 0.6667, 0.1116], ["Si", 0.5, 0.1667, 0.1116], ["Si", 0.6667, 0.5, 0.1116], ["Si", 0.8333, 0.8333, 0.1116], ["Si", 0.6667, 1.0, 0.1116], ["Si", 0.8333, 0.3333, 0.1116], ["Si", 0.0, 0.6667, 0.1116], ["Si", 0.0, 0.1667, 0.1116], ["C", 0.1667, 0.6667, 0.1256], ["C", 0.3333, 0.0, 0.1256], ["C", 0.1667, 0.1667, 0.1256], ["C", 0.3333, 0.5, 0.1256], ["C", 0.5, 0.8333, 0.1256], ["C", 0.5, 0.3333, 0.1256], ["C", 0.6667, 0.6667, 0.1256], ["C", 0.8333, 0.0, 0.1256], ["C", 0.6667, 0.1667, 0.1256], ["C", 0.8333, 0.5, 0.1256], ["C", 0.0, 0.8333, 0.1256], ["C", 0.0, 0.3333, 0.1256], ["Si", 0.1667, 0.6667, 0.1674], ["Si", 0.3333, 0.0, 0.1674], ["Si", 0.1667, 0.1667, 0.1674], ["Si", 0.3333, 0.5, 0.1674], ["Si", 0.5, 0.8333, 0.1674], ["Si", 0.5, 0.3333, 0.1674], ["Si", 0.6667, 0.6667, 0.1674], ["Si", 0.8333, 0.0, 0.1674], ["Si", 0.6667, 0.1667, 0.1674], ["Si", 0.8333, 0.5, 0.1674], ["Si", 0.0, 0.8333, 0.1674], ["Si", 0.0, 0.3333, 0.1674], ["C", 1.0, 0.5, 0.1812], ["C", 0.1667, 0.8333, 0.1812], ["C", 0.0, 0.0, 0.1812], ["C", 0.1667, 0.3333, 0.1812], ["C", 0.3333, 0.6667, 0.1812], ["C", 0.3333, 0.1667, 0.1812], ["C", 0.5, 0.5, 0.1812], ["C", 0.6667, 0.8333, 0.1812], ["C", 0.5, 1.0, 0.1812], ["C", 0.6667, 0.3333, 0.1812], ["C", 0.8333, 0.6667, 0.1812], ["C", 0.8333, 0.1667, 0.1812], ["Si", 1.0, 0.5, 0.2232], ["Si", 0.1667, 0.8333, 0.2232], ["Si", 0.0, 0.0, 0.2232], ["Si", 0.1667, 0.3333, 0.2232], ["Si", 0.3333, 0.6667, 0.2232], ["Si", 0.3333, 0.1667, 0.2232], ["Si", 0.5, 0.5, 0.2232], ["Si", 0.6667, 0.8333, 0.2232], ["Si", 0.5, 1.0, 0.2232], ["Si", 0.6667, 0.3333, 0.2232], ["Si", 0.8333, 0.6667, 0.2232], ["Si", 0.8333, 0.1667, 0.2232], ["C", 0.1667, 0.6667, 0.2372], ["C", 0.3333, 0.0, 0.2372], ["C", 0.1667, 0.1667, 0.2372], ["C", 0.3333, 0.5, 0.2372], ["C", 0.5, 0.8333, 0.2372], ["C", 0.5, 0.3333, 0.2372], ["C", 0.6667, 0.6667, 0.2372], ["C", 0.8333, 0.0, 0.2372], ["C", 0.6667, 0.1667, 0.2372], ["C", 0.8333, 0.5, 0.2372], ["C", 0.0, 0.8333, 0.2372], ["C", 0.0, 0.3333, 0.2372], ["H", 0.1667, 0.6667, 0.2609], ["H", 0.3333, 0.0, 0.2609], ["H", 0.1667, 0.1667, 0.2609], ["H", 0.3333, 0.5, 0.2609], ["H", 0.5, 0.8333, 0.2609], ["H", 0.5, 0.3333, 0.2609], ["H", 0.6667, 0.6667, 0.2609], ["H", 0.8333, 0.0, 0.2609], ["H", 0.6667, 0.1667, 0.2609], ["H", 0.8333, 0.5, 0.2609], ["H", 0.0, 0.8333, 0.2609], ["H", 0.0, 0.3333, 0.2609], ["Al", 0.732, 0.4853, 0.6696], ["O", 0.1287, 0.492, 0.7494], ["O", 0.1186, 0.9773, 0.8882], ["O", 0.3465, 0.039, 0.689], ["Al", 0.6967, 0.0102, 0.667], ["O", 0.4353, 0.1812, 0.7405], ["O", 0.8894, 0.1925, 0.7717], ["O", 0.8339, 0.1582, 0.9632], ["O", 0.7325, 0.9091, 0.7942], ["O", 0.4079, 0.0809, 0.9159], ["Y", 0.3371, 0.6205, 0.8509], ["Al", 0.8055, 0.7934, 0.6697], ["N", 0.4433, 0.618, 0.8087], ["N", 0.0093, 0.185, 0.9024], ["Al", 0.4707, 0.3106, 0.9419], ["O", 0.6929, 0.6412, 0.7803], ["Al", 0.9372, 0.8245, 0.8831], ["O", 0.1639, 0.3263, 0.6435], ["Al", 0.3578, 0.7889, 0.6754], ["O", 0.4961, 0.9859, 0.9635], ["O", 0.1832, 0.8557, 0.6448], ["O", 0.5734, 0.1869, 0.7977], ["O", 0.1186, 0.6361, 0.8529], ["Al", 0.3505, 0.445, 0.7871], ["O", 0.8452, 0.8413, 0.8508], ["Al", 0.3333, 0.9181, 0.9392], ["O", 0.6559, 0.3241, 0.6443], ["O", 0.686, 0.1658, 0.6823], ["O", 0.8386, 0.5685, 0.8199], ["O", 0.6543, 0.3346, 0.9631], ["Al", 0.8478, 0.6123, 0.7812], ["O", 0.3272, 0.4851, 0.6928], ["Al", 0.1141, 0.2581, 0.8328], ["O", 0.8671, 0.0116, 0.6842], ["Y", 0.7643, 0.1937, 0.8156], ["Al", 0.8685, 0.3186, 0.6719], ["O", 0.1323, 0.3351, 0.9622], ["O", 0.9404, 0.813, 0.6967], ["O", 0.6561, 0.0517, 0.852], ["Al", 0.4814, 0.078, 0.7667], ["O", 0.0173, 0.7351, 0.766], ["O", 0.6968, 0.8592, 0.6437], ["O", 0.3041, 0.9832, 0.7824], ["Al", 0.6607, 0.0047, 0.9477], ["O", 0.6094, 0.397, 0.9118], ["O", 0.3246, 0.6619, 0.645], ["Al", 0.1405, 0.5082, 0.9469], ["N", 0.0481, 0.4868, 0.9121], ["O", 0.4561, 0.3667, 0.7967], ["O", 0.8449, 0.1649, 0.6428], ["Al", 0.0394, 0.3645, 0.777], ["O", 0.1872, 0.8483, 0.964], ["Al", 0.0357, 0.1706, 0.6678], ["O", 0.2993, 0.6425, 0.9634], ["O", 0.1675, 0.3311, 0.797], ["Al", 0.1218, 0.9195, 0.774], ["O", 0.8357, 0.6845, 0.9622], ["Al", 0.299, 0.5556, 0.7285], ["Y", 0.3687, 0.153, 0.821], ["Al", 0.6145, 0.8125, 0.7169], ["O", 0.5398, 0.3347, 0.8551], ["O", 0.3853, 0.0334, 0.8568], ["O", 0.01, 0.4706, 0.6448], ["O", 0.4963, 0.7173, 0.7456], ["Al", 0.278, 0.1038, 0.7183], ["O", 0.1525, 0.117, 0.6911], ["Al", 0.8911, 0.9478, 0.8176], ["O", 0.117, 0.0077, 0.7403], ["O", 0.492, 0.4994, 0.6425], ["O", 0.2204, 0.2004, 0.8506], ["O", 0.9389, 0.668, 0.894], ["Al", 0.9951, 0.1727, 0.9434], ["O", 0.7937, 0.4814, 0.7534], ["Al", 0.7571, 0.0238, 0.7614], ["O", 0.0381, 0.0201, 0.6427], ["Y", 0.0105, 0.6007, 0.7245], ["O", 0.8634, 0.3493, 0.8619], ["O", 0.9913, 0.5024, 0.9666], ["O", 0.3348, 0.2915, 0.9081], ["Y", 0.7913, 0.0028, 0.8785], ["O", 0.3414, 0.1697, 0.9645], ["Al", 0.172, 0.1704, 0.8891], ["O", 0.8556, 0.4596, 0.6904], ["Al", 0.1032, 0.657, 0.8919], ["O", 0.5048, 0.9961, 0.6436], ["Al", 0.953, 0.5091, 0.8364], ["N", 0.2229, 0.6515, 0.6999], ["O", 0.5765, 0.4235, 0.694], ["Al", 0.8212, 0.8339, 0.947], ["N", 0.6727, 0.8505, 0.9615], ["Al", 0.1976, 0.0146, 0.6619], ["O", 0.1496, 0.4016, 0.8571], ["O", 0.6798, 0.0605, 0.9117], ["Al", 0.2815, 0.9631, 0.8878], ["Al", 0.9627, 0.9653, 0.7151], ["O", 0.0219, 0.3152, 0.6874], ["O", 0.8302, 0.8507, 0.9091], ["Al", 0.1783, 0.4879, 0.6707], ["Al", 0.5833, 0.7296, 0.7813], ["O", 0.791, 0.9223, 0.7352], ["Y", 0.8328, 0.5051, 0.9325], ["N", 0.8065, 0.65, 0.647], ["N", 0.2684, 0.8042, 0.9053], ["O", 0.3553, 0.1592, 0.6425], ["Y", 0.6104, 0.5368, 0.8285], ["O", 0.3643, 0.4458, 0.7486], ["O", 0.9309, 0.1185, 0.834], ["O", 0.0471, 0.9718, 0.8018], ["O", 0.4911, 0.5562, 0.8692], ["O", 0.5409, 0.8783, 0.6898], ["Al", 0.5169, 0.1479, 0.666], ["Al", 0.4956, 0.5228, 0.68], ["Y", 0.5681, 0.416, 0.7463], ["O", 0.5922, 0.0113, 0.7553], ["O", 0.9668, 0.4148, 0.8062], ["O", 0.4887, 0.4669, 0.9622], ["Al", 0.4854, 0.4039, 0.8855], ["Al", 0.0116, 0.351, 0.8846], ["O", 0.6405, 0.6964, 0.6929], ["Y", 0.5902, 0.1717, 0.8816], ["O", 0.9828, 0.0092, 0.9618]]}, "definitions": "The barrier for holes is the channel's valence edge less the insulator's, and that for electrons is the insulator's conduction edge less the channel's. By our own rule, the glass's valence edge passes over one filled level for every 20 anions, which in oxides usually puts it 0.2 to 0.7 eV under the highest, and with nitrogen can put it further. Its conduction edge passes over up to as many empty levels that are spread over fewer than ten atoms.", "run_times": ["r²SCAN and HSE06 on the channel's crystal (8 atoms): 8 s on 16 vCPUs (Intel Xeon).", "melt, quench and vibrations of the glass with PET-MAD, 6 runs (119 atoms): 2,649 to 3,465 s each on 4 vCPUs (AMD EPYC).", "r²SCAN relaxation of the glass in the DFT code, 6 runs (119 atoms): 105 to 296 s each on 16 vCPUs (AMD EPYC, Intel Xeon).", "levels of the glass in the DFT code, once with HSE06 and twice with dielectric-dependent PBE0, 6 runs (119 atoms): 175 to 276 s each on 16 vCPUs (AMD EPYC, Intel Xeon).", "melt and quench of the insulator on the channel with PET-MAD, 10 runs (289 atoms): 666 to 1,833 s each on 16 vCPUs (AMD EPYC, Intel Xeon).", "r²SCAN relaxation of the stack in the DFT code, 10 runs (385 atoms): 175 to 347 s each on 16 vCPUs (Intel Xeon)."]}